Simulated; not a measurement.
{"formula": "Hf3In5", "space_group": "Cmmm", "property": "relaxed structure and formation energy", "method": {"name": "r²SCAN", "program": "dft", "known_error": "On alloys and other crystals with few anions or none in our tests, it missed measured formation enthalpies by 0.05 eV per atom and volumes by 1.5% on average. Its competing phases and elements may have used any of our builds. Put on one zero, their energies agreed within 0.13 meV per atom in nine of ten, but about one magnetic run in fifty ended in another state."}, "notes": ["A learned potential took the relaxation's first steps, and DFT finished it. No distortion of lower symmetry was looked for, except any that an order of spins or orbitals brings, so the crystal may be unstable against one.", "The values with spin–orbit coupling rest on a further run, with no atom moved. All the others leave it out.", "The hull is built from a list of measured and predicted phases of these elements, in the same method. Most of those were relaxed by a learned potential and then loosely by DFT, which in a few left the potential's cell as it was.", "In our tests the cohesive energies of 22 transition metals missed by 0.4 eV per atom on average, and a compound carries its elements' errors in proportion.", "The states at the Fermi level are averaged over about 0.1 eV.", "A label such as Hf1 counts that element's sites, in the structure's order.", "The formation energy is relative to hcp Hf and tetragonal In.", "Our list of phases has no other structure of this formula, so none was compared."], "structure": {"cell": {"a": 8.777, "b": 9.226, "c": 4.286}, "sites": [["Hf", "2a", 0, 0, 0], ["Hf", "4h", 0.2579, 0, 0.5], ["In", "2b", 0.5, 0, 0], ["In", "4e", 0.25, 0.25, 0], ["In", "4j", 0, 0.2366, 0.5]], "relaxed_in": "r²SCAN", "before_relaxation": {"source": "a calculated one from the Alexandria database", "space_group": "Cmmm", "cell": {"a": 8.851, "b": 9.199, "c": 4.345}, "sites": [["Hf", "2a", 0, 0, 0], ["Hf", "4h", 0.2566, 0, 0.5], ["In", "2b", 0.5, 0, 0], ["In", "4e", 0.25, 0.25, 0], ["In", "4j", 0, 0.2371, 0.5]]}}, "values": {"formation_energy_eV_per_atom": -0.204, "energy_above_hull_meV_per_atom": 49, "cohesive_energy_eV_per_atom": 4.09, "band_gap_eV": 0.0, "states_at_fermi_level_per_eV_per_atom": 0.44, "unenhanced_sommerfeld_coefficient_mJ_per_K2_per_mol_of_atoms": 1.04, "density_g_per_cm3": 10.62, "volume_Å3_per_atom": 21.69, "magnetic_order": "none", "formation_energy_with_spin_orbit_eV_per_atom": -0.207, "band_gap_with_spin_orbit_eV": 0.0, "states_at_fermi_level_with_spin_orbit_per_eV_per_atom": 0.45, "dimensions_of_bonding": 3, "is_polar": false, "nearest_neighbours_Å": {"Hf–In": 3.02, "In–In": 3.07}, "neighbours": {"Hf1": "8 In (4 at 3.06 and 4 at 3.18 Å) and 4 Hf at 3.12 Å [cuboctahedron]", "Hf2": "10 In at 3.02 to 3.23 Å and 2 Hf at 3.12 Å [cuboctahedron]", "In1": "4 Hf at 3.02 Å and 8 In (4 at 3.18 and 4 at 3.24 Å) [cuboctahedron]", "In2": "6 In (4 at 3.07 and 2 at 3.18 Å) and 6 Hf (4 at 3.15 and 2 at 3.18 Å) [cuboctahedron]", "In3": "6 Hf (2 at 3.06, 2 at 3.14 and 2 at 3.23 Å) and 6 In (4 at 3.07 and 2 at 3.24 Å) [cuboctahedron]"}, "lowest_mixture_of_other_formulas": [{"formula": "Hf2In5", "space_group": "P4/mbm", "share_of_atoms": 0.583, "formation_energy_eV_per_atom": -0.251, "structure_is_from": "the Materials Project"}, {"formula": "HfIn", "space_group": "P4/mmm", "share_of_atoms": 0.417, "formation_energy_eV_per_atom": -0.257, "structure_is_by_analogy": true}], "energy_above_that_mixture_meV_per_atom": 49}, "notes_on_the_results": {"notes": ["The relaxed crystal is itself among the listed phases, one from Alexandria.", "No lower state came from starting with parallel or opposed spins."]}, "run_times": {"relaxation_and_ground_state": ["The learned potential PET-MAD, first guess at the structure, which DFT may not use (8 atoms): 14 s on 4 vCPUs (Intel Xeon).", "r²SCAN single point, 8 runs (8 atoms): from 11 s (200 k-points, light settings) to 20 s (512 k-points) on 4 vCPUs (AMD EPYC), summing to 2.1 min.", "r²SCAN single point, 4 runs (16 atoms, spin-polarised, light settings): from 13 s to 17 s (both of those: 96 k-points) on 16 vCPUs (AMD EPYC), summing to 60 s.", "r²SCAN relaxation (8 atoms, 216 k-points, 5 steps): 11 s on 16 vCPUs (AMD EPYC).", "r²SCAN single point with band energies (8 atoms, 252 k-points, bands at 231 k-points): 11 s on 16 vCPUs (AMD EPYC).", "r²SCAN single point with density of states (8 atoms, 128 k-points, 1,024-point k-mesh for the density of states): 11 s on 16 vCPUs (AMD EPYC).", "r²SCAN+SOC single point with density of states (8 atoms, 128 k-points, 1,024-point k-mesh for the density of states): 33 s on 16 vCPUs (AMD EPYC).", "Together these used 43 vCPU-minutes."]}}